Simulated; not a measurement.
{"formula": "CdSe", "space_group": "F-43m", "property": "self-trapping of a carrier as a small polaron", "of": {"carrier": "electron"}, "method": {"name": "r²SCAN+rVV10 supercell at one k-point, searched from several distortions in PBEsol, with the carrier's self-interaction avoided by taking its energy from an orbital of the distorted, neutral cell and its forces from a run with a twentieth of it", "program": "VASP 6.6.1, with our DFT code for the permittivities", "known_error": "In 34 cases in oxides and halides, of which only three were free holes, it agreed with measurement on whether a carrier traps itself."}, "notes": ["A starting distortion around a single atom was calculated for Cd, and for no other element."], "caution": "The crystal's structure or ground state is in some doubt; see the notes after the results.", "structure": {"cell": {"a": 6.101}, "sites": [["Cd", "4a", 0, 0, 0], ["Se", "4c", 0.25, 0.25, 0.25]], "relaxed_in": "r²SCAN+rVV10", "starting_structure": "a calculated one from the Materials Project"}, "values": {"trapping_energy_eV": 0.0}, "ground_state": {"method": "r²SCAN+rVV10", "program": "our DFT code", "energy_above_hull_meV_per_atom": 0, "magnetic_order": "none"}, "notes_on_the_results": {"notes": ["The supercell has 54 atoms, and its images lie 12.9 Å apart. In that cell, at one mean-value k-point, away from Γ, VASP relaxed one starting distortion with PBEsol, in which it never bound the electron, and then that one with r²SCAN+rVV10. In r²SCAN+rVV10, at that k-point, the undistorted cell's lowest empty orbital is 57% on Se and 43% on Cd, counting only what lies within spheres about the atoms, which would miss much of it if it is s-like.", "No self-trapped electron was found. From the likeliest starting structure it spread too far to count as localised in both functionals, even when the forces that it exerts on the atoms were artificially increased. So the trapping energy is given as 0. A large polaron, wider than the cell, isn't ruled out.", "The remaining notes are on the crystal's structure and ground state.", "At its size, the gap in r²SCAN+rVV10 is typically 20 to 40% too narrow, by our tests, and can be under half the real one."]}, "run_times": {"this_property": ["Our DFT code, r²SCAN single point, 2 runs (2 atoms): 3 s (6×6×6 k-mesh) and 4 s (9×9×9 k-mesh) on 4 vCPUs (Intel Xeon).", "Our DFT code, r²SCAN single point with band energies, 2 runs (2 atoms, 6×6×6 k-mesh): 3 s (bands at 2 k-points) and 4 s (bands at 45 k-points) on 4 vCPUs (Intel Xeon).", "Our DFT code, r²SCAN DFPT Γ-point phonons, permittivity and Born charges with their ground state (2 atoms, 7×7×7 k-mesh, 10×10×10 k-mesh for the density and further k-points of its own for the field's response): 19 s on 4 vCPUs (AMD EPYC)."]}}